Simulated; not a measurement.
{"compound": "Fe(C17H29)(C7H19Si2)", "formula": "C24H48FeSi2", "g_per_mol": 448.7, "ligands_with_charges_guessed_from_their_bond_lengths": {"C17H29": "CC(C)(C)c1cc(C(C)(C)C)[c-](C(C)(C)C)c1, bound by 5 C", "C7H19Si2": "C[Si](C)(C)[CH-][Si](C)(C)C, bound by 1 C"}, "crystal": "The start is a measured structure (at 100 K, Marc D. Walter and Peter S. White, 2012, doi:10.1021/ic301770f; COD 4330931). As it's used here, it's in P2_1/c and is made of molecules, with 4 C24H48FeSi2 in a primitive cell.", "method": "Plane-wave PAW DFT in VASP 6.6.1, at 520 eV, without spin–orbit coupling. rev-vdW-DF2 relaxed the crystal, with its cell and in its starting symmetry unless a mode at Γ proved clearly unstable, and the free molecule. r²SCAN-D4, r²SCAN+rVV10 and, in all but the dearest crystals, PBE0-D4 are single points on those structures. The compound is taken to stay this crystal and to evaporate whole: melting, other crystal forms, the loss of a ligand and decomposition weren't calculated, so a value doesn't show that it can be sublimed. Each molecule is in a cube that keeps it over 9 Å from its images, with a dipole correction. The crystal's k-mesh is 2×1×1 for its energies, in a primitive cell of 9.7×14.6×18.6 Å, and repeats over at least 10.5 Å for its relaxation. PBE0's exact exchange is cut off at 7 Å in both phases. No larger or smaller molecule was tried in the vapour. Its vibrations weren't calculated, so it has no vapour pressure, and the crystal's stability is untested.", "known_errors": ["In a check against measurements, rev-vdW-DF2 met our marks for enthalpies and temperatures, but missed our mark for changes between like compounds. They're mostly halides, carbonyls, cyclopentadienyls and β-diketonates, with no amide or alkoxide. Some vibrations, single points and gases' shapes were redone after its first scores.", "On 69 measured crystals the enthalpy's mean error was 13% in rev-vdW-DF2, 13% in r²SCAN-D4, 19% in r²SCAN+rVV10 and 11% in PBE0-D4, with biases of +8%, +3%, +17% and +3%. Part of that is the measurements', as two of one compound differ by 13% on average, in the 39 that have several. In rev-vdW-DF2 the change between 92 like pairs was off by 14 kJ/mol (81% of its mean size), with the right sign in 40 of the 53 changes of 10 kJ/mol or more.", "On 29, the kelvins at which a measured pressure is reached were off by 8%, 12%, 8% and 12%, in that order of methods, and the pressures by a mean 1.0, 1.6, 1.0 and 1.7 powers of ten. For the 16 metal-organics, hypothetical packings included, log10 of the calculated pressure over the measured one averaged +1.2, +1.9, +0.1 and +2.4, and 9 M(acac)3's entropies of sublimation were 12 to 20% too high, which r²SCAN+rVV10's high enthalpies offset.", "Hypothetical packings were off by 24% in 25 enthalpies and 15% in 6 temperatures, in rev-vdW-DF2. The worst temperature, ZrBr4's, was off by -44%.", "A second DFT program, our DFT code, repeated 44 early crystals' static energies on the same structures. It differed by a mean 1.5% in r²SCAN+rVV10, but was always lower in rev-vdW-DF2: by 4 to 7% for compounds with carbon, and by up to 18% for halides.", "In small crystals, 680 eV (six tested) or finer grids (five) moved the static energies by 0.6% at most. Another 3 Å on the least vacuum and the mesh's least repeat (eleven) moved them by up to 0.3%, or 2% in SbI3. A larger cell for the vibrations moved six crystals' entropies by up to 1.6%, and their lowest optical modes by up to 7%, but in 39 whose first cell had forces of over 0.04 eV/Å it moved the entropy by up to 6%, and in 17 of those a low mode by 10 to 58%. ", "For a random 30 early molecules of over 35 atoms, a longer search of the gas's shapes, from another seed, gained at most 0.6 kJ/mol (0.3% of the static energy). "], "spin": {"net_unpaired_electrons": "4", "about": "The lowest that was found in r²SCAN, for the molecule in its starting shape. It's held in both phases, with the crystal's molecules parallel.", "others_in_kJ_per_mol_above_it": {"2": 92, "0": 196}}, "sublimation": [{"change": "Fe(C17H29)(C7H19Si2), crystal → Fe(C17H29)(C7H19Si2), gas", "static_energy_kJ_per_mol": {"rev-vdW-DF2": 141.8, "r²SCAN-D4": 122.1, "r²SCAN+rVV10": 143.0, "PBE0-D4": 116.0, "range": "27.0 kJ/mol, 21% of their mean size"}, "enthalpy_at_298_K_kJ_per_mol_guessed_as_2RT_less": {"rev-vdW-DF2": 136.9, "r²SCAN-D4": 117.2, "r²SCAN+rVV10": 138.1, "PBE0-D4": 111.1, "range": "27.0 kJ/mol, 21% of their mean size"}}], "parts_of_the_first_static_energy_kJ_per_mol": {"parting_the_rigid_molecules_in_rev-vdW-DF2": 145.3, "their_relaxing_in_the_gas_in_rev-vdW-DF2": -3.5, "the_D4_term_of_r²SCAN-D4": 90.5, "the_D4_term_of_PBE0-D4": 139.3}, "in_rev-vdW-DF2": {"mean_bonds_Å": {"measured": {"Fe–C": 2.228}, "relaxed_crystal": {"Fe–C": 2.188}, "gas": {"Fe–C": 2.191}}, "crystal": {"density_g_per_cm3": 1.127, "short_contacts_between_molecules_Å": {"H···H": 2.04, "C···H": 2.81, "C···C": 3.45}, "space_group": "P2_1/c", "hall_symbol": "-P 2ybc", "cell_Å_and_degrees": [9.749, 14.642, 18.579, 90.0, 94.576, 90.0], "fractional_sites": "Fe 0.1658 0.0015 0.2759; Si 0.2634 0.1017 0.1369; Si 0.3192 0.8875 0.1627; C 0.6974 0.0173 0.3068; C 0.8106 0.1145 0.2178; C 0.8127 0.9448 0.2052; C 0.2683 0.1155 0.5064; C 0.1958 0.2290 0.4127; C 0.3867 0.1247 0.3900; C 0.1583 0.8895 0.5103; C 0.3676 0.8973 0.4389; C 0.1760 0.7936 0.4019; C 0.8204 0.0242 0.2597; C 0.2474 0.1301 0.4240; C 0.2099 0.8889 0.4339; C 0.2081 0.2087 0.1842; C 0.1232 0.0736 0.0640; C 0.4261 0.1352 0.0945; C 0.4268 0.8139 0.2291; C 0.1450 0.8324 0.1428; C 0.4073 0.8839 0.0755; C 0.0311 0.0943 0.3389; C 0.0159 0.9391 0.3393; C 0.9526 0.0198 0.3086; C 0.1425 0.0627 0.3875; C 0.1337 0.9630 0.3880; C 0.2996 0.0045 0.2011; H 0.5998 0.0200 0.2724; H 0.6980 0.0742 0.3456; H 0.6999 0.9526 0.3373; H 0.8102 0.1737 0.2543; H 0.7144 0.1165 0.1823; H 0.8973 0.1221 0.1837; H 0.8980 0.9482 0.1698; H 0.7150 0.9480 0.1709; H 0.8171 0.8780 0.2325; H 0.1691 0.1167 0.5310; H 0.3329 0.1709 0.5310; H 0.3197 0.0509 0.5213; H 0.1850 0.2481 0.3552; H 0.2710 0.2763 0.4400; H 0.0959 0.2399 0.4352; H 0.4344 0.0569 0.3949; H 0.4596 0.1747 0.4160; H 0.3725 0.1419 0.3321; H 0.2146 0.8377 0.5443; H 0.0480 0.8723 0.5078; H 0.1710 0.9559 0.5373; H 0.4058 0.9575 0.4694; H 0.4065 0.9004 0.3847; H 0.4134 0.8368 0.4667; H 0.2364 0.7414 0.4333; H 0.2018 0.7886 0.3453; H 0.0666 0.7759 0.4040; H 0.1078 0.2011 0.2072; H 0.2001 0.2660 0.1454; H 0.2850 0.2282 0.2283; H 0.1528 0.0184 0.0279; H 0.0986 0.1343 0.0302; H 0.0275 0.0521 0.0872; H 0.5002 0.1653 0.1359; H 0.4055 0.1870 0.0519; H 0.4762 0.0767 0.0702; H 0.4367 0.7439 0.2080; H 0.3825 0.8087 0.2817; H 0.5314 0.8424 0.2391; H 0.0877 0.8272 0.1916; H 0.1561 0.7628 0.1212; H 0.0808 0.8717 0.1022; H 0.3523 0.9241 0.0320; H 0.4123 0.8127 0.0561; H 0.5138 0.9098 0.0827; H 0.0117 0.1656 0.3253; H 0.9783 0.8700 0.3290; H 0.3979 0.0216 0.2329"}, "gas": {"Fe(C17H29)(C7H19Si2)": {"search": "The learned potential OrbMol-v2 relaxed 40 shaken starts, with any groups turned, and no other isomer tried. DFT relaxed the shape that it has in the crystal's start, and the potential's lowest. They ended within 0.3 kJ/mol.", "ligand_atoms_at_bonding_distance": "Fe has 6 C", "dipole_D_in_r²SCAN": 1.91, "structure_Å": "Fe 0.002 -0.047 0.016; Si 1.949 -0.416 2.460; Si 1.357 -2.876 0.471; C 1.227 3.359 -2.988; C 2.225 3.217 -0.693; C 2.585 1.355 -2.329; C -4.199 1.838 0.215; C -2.467 2.869 1.634; C -2.854 0.437 1.846; C -3.587 0.178 -2.895; C -3.410 -1.468 -0.987; C -1.856 -1.601 -2.896; C 1.580 2.405 -1.826; C -2.805 1.598 0.828; C -2.616 -0.611 -1.986; C 1.255 1.266 2.987; C 3.615 -0.121 1.619; C 2.252 -1.365 4.068; C -0.124 -3.979 0.073; C 2.263 -2.468 -1.139; C 2.537 -3.935 1.506; C -0.556 2.163 -0.312; C -0.365 0.648 -1.995; C 0.296 1.743 -1.364; C -1.741 1.358 -0.257; C -1.631 0.378 -1.344; C 0.760 -1.322 1.332; H 2.132 3.868 -3.358; H 0.509 4.126 -2.658; H 0.774 2.807 -3.826; H 1.562 4.024 -0.345; H 3.158 3.683 -1.048; H 2.471 2.577 0.169; H 2.851 0.645 -1.530; H 3.509 1.847 -2.673; H 2.181 0.777 -3.174; H -4.163 2.663 -0.514; H -4.910 2.115 1.010; H -4.601 0.954 -0.292; H -1.511 2.774 2.172; H -3.253 3.036 2.386; H -2.421 3.760 0.989; H -3.057 -0.532 1.377; H -3.639 0.625 2.598; H -1.890 0.360 2.377; H -4.266 -0.516 -3.418; H -3.023 0.744 -3.652; H -4.197 0.892 -2.328; H -4.088 -0.879 -0.359; H -2.732 -2.033 -0.327; H -4.028 -2.196 -1.538; H -2.561 -2.353 -3.283; H -1.061 -2.131 -2.349; H -1.404 -1.102 -3.766; H 1.100 1.944 2.133; H 1.947 1.763 3.687; H 0.287 1.151 3.504; H 4.123 -1.066 1.370; H 4.284 0.448 2.286; H 3.509 0.456 0.687; H 1.300 -1.571 4.584; H 2.882 -0.774 4.753; H 2.753 -2.329 3.894; H 0.195 -4.898 -0.446; H -0.862 -3.472 -0.567; H -0.641 -4.282 0.999; H 1.615 -1.938 -1.857; H 2.614 -3.394 -1.627; H 3.145 -1.834 -0.957; H 3.473 -3.408 1.750; H 2.805 -4.848 0.949; H 2.070 -4.247 2.454; H -0.317 2.955 0.391; H 0.007 0.122 -2.870; H -0.116 -1.614 1.956"}}}, "run_times": ["r²SCAN single point on a molecule, to choose its spin, in VASP, 3 runs (75 atoms): 76 to 144 s each on 32 vCPUs (AMD EPYC, Intel Xeon).", "rev-vdW-DF2 relaxation of a crystal and its cell in VASP (300 atoms): 9,251 s on 32 vCPUs (AMD EPYC).", "single points on a crystal, up to r²SCAN+rVV10, in VASP (300 atoms): 3,174 s on 32 vCPUs (AMD EPYC).", "single points on a crystal, up to PBE0, in VASP (300 atoms): 13,233 s on 32 vCPUs (AMD EPYC).", "rev-vdW-DF2 single point on a molecule in its crystal's shape, in VASP (75 atoms): 3,207 s on 32 vCPUs (AMD EPYC).", "a search of a molecule's shapes, with the learned potential OrbMol-v2 (75 atoms): 374 s on 8 vCPUs (AMD EPYC).", "rev-vdW-DF2 relaxation of a molecule in VASP, 2 runs (75 atoms): 1,605 to 3,684 s each on 32 vCPUs (Intel Xeon).", "single points on a molecule, up to r²SCAN+rVV10, in VASP (75 atoms): 3,412 s on 32 vCPUs (Intel Xeon).", "single points on a molecule, up to PBE0, in VASP (75 atoms): 6,720 s on 32 vCPUs (AMD EPYC)."]}